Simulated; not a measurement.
{"material": "amorphous Ge₃₉Ga₃₀Se₃₁", "nominal_atomic_percent": {"Ga": 30.0, "Ge": 39.0, "Se": 31.0}, "how_its_cells_were_made": "A learned potential (a NEP) cooled 6 melts of about 100 atoms (starting temperature 1200 K) at 0.7 K/ps, under 0.3 GPa, and another, PET-MAD, annealed them. VASP, in r²SCAN+rVV10 without spin, then relaxed each glass's atoms and volume at 0 K. The melts were cooled under a load, which was chosen to bring six trial glasses near their measured densities. So fast a quench leaves more disorder than a real glass has, and the composition may really crystallise or unmix.", "cell": "Number 2 of 6. One cell's values scatter about the glass's.", "atoms_in_the_cell": {"Ga": 30, "Ge": 39, "Se": 31}, "structure": {"method": "A learned potential's quench, last relaxed in r²SCAN+rVV10 by our DFT code.", "cubic_cell_side_angstrom": 13.411, "positions_angstrom": {"Ga": [[0.64, 2.41, 5.02], [13.3, 8.16, 9.68], [2.1, 5.31, 7.14], [7.52, 11.06, 12.22], [11.58, 2.81, 2.13], [4.71, 1.18, 6.72], [0.26, 10.81, 5.54], [1.73, 4.79, 1.61], [6.51, 6.99, 1.66], [7.21, 4.01, 7.47], [6.19, 2.03, 10.32], [9.26, 12.57, 9.08], [2.59, 0.58, 12.15], [6.12, 10.04, 9.14], [10.47, 9.52, 3.53], [12.34, 4.83, 12.01], [5.58, 7.48, 6.46], [6.64, 9.19, 2.7], [7.89, 7.64, 11.8], [4.77, 5.64, 9.88], [1.45, 0.25, 4.41], [11.31, 9.3, 13.08], [10.25, 0.73, 12.66], [8.05, 1.99, 3.23], [12.46, 6.45, 3.2], [2.27, 10.66, 9.59], [3.55, 8.59, 12.53], [3.94, 10.68, 5.64], [10.81, 9.51, 7.41], [8.62, 6.12, 4.55]], "Ge": [[2.99, 4.27, 10.91], [8.37, 13.13, 2.13], [13.24, 10.9, 13.06], [11.03, 5.36, 4.9], [12.17, 0.89, 0.75], [8.07, 13.21, 13.14], [0.19, 6.17, 8.38], [7.71, 0.93, 8.72], [11.73, 3.04, 4.51], [3.74, 1.96, 10.39], [4.52, 11.89, 1.03], [9.06, 2.88, 12.63], [2.83, 10.44, 2.25], [0.99, 11.58, 3.33], [10.83, 3.52, 8.64], [3.49, 4.41, 13.34], [10.45, 11.86, 2.92], [9.89, 7.31, 8.12], [9.73, 1.78, 5.12], [5.72, 2.94, 3.42], [6.82, 1.87, 12.64], [11.42, 5.57, 7.37], [4.36, 9.12, 3.72], [0.63, 4.61, 10.3], [2.62, 5.66, 4.76], [9.06, 2.44, 7.37], [12.65, 12.14, 1.74], [5.22, 2.79, 0.9], [9.67, 6.68, 10.49], [4.76, 6.73, 4.32], [6.58, 5.31, 3.39], [10.15, 4.32, 10.95], [13.15, 2.7, 8.99], [10.73, 12.92, 5.21], [1.19, 12.12, 11.25], [4.47, 6.62, 0.34], [5.1, 10.56, 12.38], [13.23, 0.61, 10.36], [1.47, 2.9, 7.27]], "Se": [[12.74, 4.8, 1.11], [8.42, 8.67, 4.43], [5.87, 8.0, 10.45], [7.81, 6.43, 7.0], [5.08, 3.54, 6.46], [3.83, 13.15, 4.93], [1.44, 6.94, 3.04], [0.33, 1.82, 12.52], [1.53, 9.28, 0.53], [6.87, 4.42, 9.86], [9.34, 3.62, 1.57], [2.25, 8.38, 10.45], [11.08, 12.91, 10.74], [9.48, 11.48, 6.82], [2.07, 10.13, 7.12], [6.03, 9.87, 6.78], [12.37, 10.23, 9.08], [11.8, 7.4, 11.56], [12.84, 12.93, 6.39], [8.8, 9.34, 13.4], [3.86, 6.79, 8.0], [3.58, 0.78, 1.02], [11.16, 7.96, 1.81], [2.42, 3.53, 3.61], [4.59, 11.62, 10.17], [12.08, 8.95, 5.39], [6.52, 13.17, 7.03], [6.41, 11.7, 2.72], [2.79, 1.05, 8.28], [6.86, 5.81, 12.95], [8.37, 10.45, 9.97]]}}, "density": {"method": "The volume that VASP's r²SCAN+rVV10 gave after the learned potential's quench.", "known_error": "It was about 4% under the measured density in 32 chalcogenide glasses and films.", "g_per_cm3": 5.08}, "thermal_conductivity": {"method": "Calculated by the harmonic theory of Allen and Feldman, in r²SCAN+rVV10 without spin, by our plane-wave PAW DFT code. That relaxed the cell's atoms again at its volume, to 0.003 eV/Å, and found its force constants by perturbation theory, at 420 eV and Γ. They were interpolated to 4×4×4 wavevectors, with the long-ranged forces of the Born charges. A mode's diffusivity sums its couplings to the others by the heat flux, and we gave that sum's delta function a Gaussian's standard deviation of 0.54 meV, which is four spacings of the lower half of the modes. The modes have Bose–Einstein statistics, and the structure is frozen at every temperature. Anharmonicity, the long free paths of sound waves, any electrons' heat and a film's interfaces are left out.", "known_error": "It usually reads low, and it failed its check on changes. For about 35 chalcogenide glasses and films at room temperature, it gave a median of about 0.75 of the measured value, and 0.6 to 1.15 for eight in ten. Most bulk selenides read about 0.7, as did Ge₂Sb₂Te₅, the best-measured film, while one laboratory's films and two Te-rich glasses mostly read high. It followed the changes among bulk Ge–Ga–Se glasses, but among like tellurides it did worse than assuming none. Other temperatures are unchecked, and many such glasses soften or crystallise below 600 K.", "at_300_k_w_per_m_k": 0.32, "along_x_y_and_z_at_300_k_w_per_m_k": [0.351, 0.292, 0.316], "by_temperature_w_per_m_k": {"100 K": 0.266, "150 K": 0.296, "200 K": 0.309, "250 K": 0.316, "300 K": 0.32, "400 K": 0.324, "500 K": 0.326, "600 K": 0.327}}, "dielectric_response": {"method": "Perturbation theory in r²SCAN+rVV10 by our DFT code, on one shifted k-point, with the ions' part from the harmonic modes at Γ. One soft mode can dominate that part in a cell.", "known_error": "These weren't checked against measurements, and defect levels in a quenched cell's gap can inflate them. In 99 chalcogenide cells the electronic constant was a median 6% above that of a method in VASP, and the static one 9%. In this cell, the program warned that the k-points may be too few for this response.", "electronic_dielectric_constant": 14.4, "static_dielectric_constant": 19.0, "mean_born_charges_e": {"Ga": 2.18, "Ge": 0.25, "Se": -2.43}}, "run_times": ["r²SCAN+rVV10 relaxation, perturbation theory with a field and Allen–Feldman sums in our DFT code (100 atoms): 2,745 s on 16 vCPUs (AMD EPYC)."]}